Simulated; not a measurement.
{"formula": "RbMo3Te3", "space_group": "P6_3/m", "property": "orbital make-up of the electronic states", "method": {"name": "r²SCAN+rVV10, with Löwdin's projections of the states", "program": "our DFT code", "known_error": "In our tests on 61 crystals, our DFT code and VASP agreed within 0.05 eV on a centre and 1 point on a share nine times in ten, but another choice of orbitals often changes a share by 10 to 60% of itself, and typically moves a centre by 0.1 eV, or by 0.3 for an early metal's d and 0.7 for a metal's p."}, "notes": ["Our DFT code projects the states on free atoms' orbitals, made orthogonal by Löwdin's method, and our own script averages over energy, so counts and shares are approximate.", "A shell's centre is the mean energy of the middle 80% of its filled states, over all its element's atoms, and its marks are the means around their 10% and 90% points. Its count includes its share of the bonds, so a formally empty shell has one too.", "Energies are from the Fermi level, and states are counted down to −17 eV. A shell may have gaps between its marks, so its centre is a mean and needn't be a level. Weight in a distant band can pull a mark far out, and the centre too.", "Densities of states are of both spins, and are converged to about 5%, except beside narrow peaks and in dips. Those at the Fermi level are averaged over about 0.1 eV, so beside a steep edge they take in its tail.", "The empty d shell of Rb isn't projected on, though those of Ca, Sr and Ba are. So the other atoms' figures take in part of that weight, and can read up to about a fifth higher than they would beside one of those three.", "The rest of the states lies in shells that aren't named, such as most elements' outer s, or in no orbital, as between the atoms. Most metals' empty p shells aren't projected on, so their neighbours' counts and shares take in part of that weight.", "These states are calculated without spin–orbit coupling, which would split Rb 4p and Te 5p."], "caution": "The crystal's structure or ground state is in some doubt; see the notes after the results.", "structure": {"cell": {"a": 9.854, "c": 4.59}, "sites": [["Rb", "2c", "1/3", "2/3", 0.25], ["Mo", "6h", 0.0264, 0.166, 0.25], ["Te", "6h", 0.3552, 0.299, 0.25]], "relaxed_in": "r²SCAN+rVV10", "starting_structure": "a calculated one from the Materials Project"}, "values": {"filled_shells": {"Rb 4p": {"electrons_per_atom": 6.0, "centre_eV": -12.34, "lower_mark_eV": -12.7, "upper_mark_eV": -11.9}, "Mo 4d": {"electrons_per_atom": 5.2, "centre_eV": -3.17, "lower_mark_eV": -5.6, "upper_mark_eV": -1.5}, "Te 5s": {"electrons_per_atom": 1.8, "centre_eV": -12.04, "lower_mark_eV": -12.8, "upper_mark_eV": -8.6}, "Te 5p": {"electrons_per_atom": 4.5, "centre_eV": -3.51, "lower_mark_eV": -5.4, "upper_mark_eV": -1.6}}, "states_at_the_fermi_level_per_eV_per_atom": null, "mean_states_per_eV_per_atom_in_ranges_from_the_fermi_level": {"−1.5 to 0 eV": 0.22, "−0.3 to 0 eV": 0.046, "0 to 0.3 eV": 0.35, "0 to 1.5 eV": 0.7}, "shares_at_the_fermi_level_percent": {"Mo 4d": 80, "Te 5p": 15, "the rest": 5}, "states_at_the_fermi_level_per_eV_per_atom_of_its_element": null}, "ground_state": {"method": "r²SCAN+rVV10", "program": "our DFT code", "energy_above_hull_meV_per_atom": 0, "magnetic_order": "none"}, "notes_on_the_results": {"notes": ["No value is given for the states at the Fermi level, since the k-mesh may be too coarse for them.", "Within 1.5 eV of the Fermi level the density of states, per eV and atom and averaged over about 0.1 eV, is highest (1.31) at the lower end of that range. Within 1.5 eV of the Fermi level it is lowest (0.044) at −0.25 eV.", "The remaining notes are on the crystal's structure and ground state.", "The ground state's bands, in r²SCAN+rVV10, touch or overlap only slightly, and that functional can close a real gap."]}, "run_times": {"this_property": ["Our DFT code, r²SCAN+rVV10 single point with density of states (14 atoms, 112 k-points, 896-point k-mesh for the density of states): 34 s on 16 vCPUs (AMD EPYC)."]}}